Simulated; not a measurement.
{"formula": "Ga4TeSe3", "space_group": "P6_3mc", "property": "band gap", "method": {"name": "HSE06, without phonons or spin–orbit coupling, but for the values that name the coupling", "program": "dft", "known_error": "In our tests on 150 semiconductors to which it gave 1 to 4 eV, HSE06 missed the measured gap by 0.3 eV on average, and was up to about 1 eV too narrow in ionic ones."}, "notes": ["The change that spin–orbit coupling makes to the gap is from HSE06 made self-consistent with it.", "In our tests on 16 gaps under 4 eV, HSE06 with the coupling was 0.2 eV narrower than measured on average, and it can be 1 eV narrower in an ionic crystal."], "values": {"band_gap_eV": 1.44, "gap_type": "direct", "valence_top_at": "Γ", "conduction_bottom_at": "Γ", "least_direct_gap_eV": 1.44, "band_gap_with_spin_orbit_eV": 1.19, "least_direct_gap_with_spin_orbit_eV": 1.19}, "structure": {"cell": {"a": 3.839, "c": 32.535}, "sites": [["Ga", "2a", 0, 0, 0], ["Ga", "2a", 0, 0, 0.0748], ["Ga", "2b", "1/3", "2/3", 0.2433], ["Ga", "2b", "1/3", "2/3", 0.3178], ["Te", "2a", 0, 0, 0.3596], ["Se", "2a", 0, 0, 0.2088], ["Se", "2b", "1/3", "2/3", 0.4655], ["Se", "2b", "1/3", "2/3", 0.6091]], "relaxed_in": "r²SCAN+rVV10", "starting_structure": "a calculated one, made by putting other elements into a structure from the Materials Project or the Crystallography Open Database and relaxing it with the learned potential PET-OMat"}, "ground_state": {"method": "r²SCAN+rVV10", "program": "dft", "energy_above_hull_meV_per_atom": 25, "band_gap_eV": 1.05, "band_gap_with_spin_orbit_eV": 0.84, "magnetic_order": "none"}, "run_times": {"this_property": ["HSE06 single point with band energies (16 atoms, 49 k-points, bands at 4 k-points): 1.9 min on 16 vCPUs (AMD EPYC).", "HSE06 single point (16 atoms, 25 k-points): 21 s on 16 vCPUs (AMD EPYC).", "HSE06+SOC single point (16 atoms, 25 k-points): 1.9 min on 32 vCPUs (AMD EPYC).", "Together these used 98 vCPU-minutes."]}}